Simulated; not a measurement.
{"formula": "RbNaS", "space_group": "P4/nmm", "property": "point defect", "of": {"defect": "Cl on S's site"}, "method": {"name": "HSE06 supercell at one k-point, with the atoms held where r²SCAN+rVV10 left them after a search in PBEsol, and corrected for its size", "program": "VASP 6.6.1, with our DFT code for the band gap and the permittivities, and pydefect 0.10.1 for the correction"}, "notes": ["Charges from +1 to −1 were calculated, in a supercell of 48 atoms whose images lie 12.0 Å apart. There, at one mean-value k-point, away from Γ, VASP relaxed ten defect structures with PBEsol, and then, with r²SCAN+rVV10, the best at each charge that the defect held. A relaxation stops, often at its first step in the second functional, once it is predicted to gain under 4 meV more in the first or 8 meV in the second, and that gain is counted. One that runs out of steps may have up to 50 meV left. The size correction (after Kumagai and Oba) uses a static permittivity of 6.9 to 7.6 by axis.", "Only the nearest neighbours are listed, so longer bonds may be left out.", "The remaining notes are on the crystal's structure and ground state.", "The gap in r²SCAN+rVV10 is typically 20 to 30% too narrow, by our tests."], "caution": "Some of these results are doubtful; see the notes after them.", "values": {"host_band_gap_eV": 3.46, "stable_charges": [1, 0], "further_charges_may_be_stable": true, "transition_levels": [{"charges": "+1/0", "above_valence_band_eV": 3.39, "below_conduction_band_eV": 0.08, "kind": "shallow donor"}]}, "structure": {"origin_choice": 2, "cell": {"a": 4.664, "c": 7.508}, "sites": [["Rb", "2c", 0.25, 0.25, 0.3509], ["Na", "2a", 0.75, 0.25, 0], ["S", "2c", 0.25, 0.25, 0.7943]], "relaxed_in": "r²SCAN+rVV10", "starting_structure": "a measured one from the Crystallography Open Database"}, "ground_state": {"method": "r²SCAN+rVV10", "program": "our DFT code", "energy_above_hull_meV_per_atom": 0, "magnetic_order": "none"}, "notes_on_the_results": {"notes": ["VASP then ran HSE06 on two of the defect's structures and on the perfect cell, with the atoms held. Those are the states that were stable in r²SCAN or might become so, and the hybrid hasn't tested any other charge. The valence-band top is the perfect cell's highest level, moved by r²SCAN's step from its k-point to the true top, and the gap of 3.5 eV is HSE06's by our DFT code.", "As the Fermi level rises through the gap, the defect's charge goes from +1 to 0. (+1/0) is shallow: no deeper state of its electron was found, and a hydrogen-like model with a calculated band mass of 0.3 free-electron masses binds it by roughly 0.076 eV. No negative state was found to be stable in the gap.", "Counting from the valence-band top, the study from r²SCAN+rVV10's energies, in the same gap, has (+1/0) shallow, about 0.076 eV from the conduction-band bottom by a hydrogen-like model.", "At a charge of +1, it has 4 Na at 2.87 Å and 5 Rb at 3.53 to 3.63 Å, where S had 4 Na at 2.80 Å and 5 Rb at 3.33 to 3.47 Å.", "In HSE06 some of the charge is in a band at a charge of 0, so that state is left out.", "At a charge of −1 the extra electrons spread widely from each of the search's usual starting structures that settled in PBEsol, whose conduction band lies too low. So four distorted starting structures were relaxed again at a k-point where that band lies 0.87 eV higher. None gave a settled structure with those electrons localised in the gap. A DX centre isn't ruled out.", "These further numbers aren't settled. A state at a charge of 0 isn't counted, since some of the charge is in a band. If it is counted, then by HSE06's own states, at +1 and 0, (+1/0) lies 0.05 eV inside the conduction band. The energy of so spread an electron depends on the cell. At its one k-point, the perfect crystal's lowest empty level lies 0.53 eV above the conduction-band bottom, and the electron gains up to 0.10 eV by exchange with itself.", "A shallow level's depth isn't the hybrid's own, since the model takes its mass and permittivity from the study in r²SCAN. HSE06 often makes so wide a gap too narrow, by a few tenths of an eV or, in the widest, by over 2 eV, so levels may lie further from one edge or both than is given, and one just inside the true gap may be missed.", "The remaining notes are on the crystal's structure and ground state.", "Learned potentials relaxed some other structures of this formula and put them higher, and DFT didn't calculate them, so one may still be lower."], "on_the_method": {"known_error": "Twenty donors' levels were 0.13 eV from measured ones on average, but the eight deeper than 0.1 eV were 0.3 off and the worst 1.2."}}, "run_times": {"this_property": ["Our DFT code, r²SCAN single point, 2 runs (6 atoms): 6 s (75 k-points) and 9 s (256 k-points) on 4 vCPUs (AMD EPYC).", "Our DFT code, r²SCAN single point with band energies, 3 runs (6 atoms, 75 k-points): from 4 s (bands at 5 k-points) to 10 s (bands at 63 k-points) on 4 vCPUs (AMD EPYC), summing to 22 s.", "Our DFT code, HSE06 single point (6 atoms, 32 k-points): 8 s on 16 vCPUs (Intel Xeon).", "Our DFT code, r²SCAN single point with band energies (6 atoms, 128 k-points, bands at 4 k-points): 5 s on 4 vCPUs (Intel Xeon).", "Our DFT code, r²SCAN DFPT Γ-point phonons, permittivity and Born charges with their ground state (6 atoms, 75 k-points, further k-points of its own for the field's response): 22 s on 4 vCPUs (Intel Xeon).", "pydefect, finite-size charge corrections, 10 runs: 2 to 4 s each on 4 vCPUs, summing to 26 s.", "Its runs, timed or not, include those on the perfect crystal, and the semilocal search for the defect's structures."]}}